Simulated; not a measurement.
{"formula": "SiC", "space_group": "P3m1", "property": "band gap's change with temperature", "method": {"name": "the non-adiabatic theory of Allen, Heine and Cardona, with r²SCAN's electrons and harmonic phonons from displaced atoms in a supercell, and a learned potential's thermal expansion", "program": "VASP 6.6.1, with our DFT code for the Born charges, the electronic permittivity and the expansion's effect on the gap; UPET 0.3.1 for the learned potentials; phonopy 4.13.0 to test the phonons; and our own scripts for the force constants, the longest polar waves, Fröhlich's estimate and the expansion", "known_error": "In our tests on tetrahedral group IV, III–V and II–VI semiconductors, 12 slopes near 300 K were typically 12% off measurement, mostly too gentle, and 15 zero-point shifts 40% off (most against the values in Miglio et al., arXiv:2011.12765), mostly too large in size, but other crystals may err far more: in LiH the method missed nearly all of the gap's measured fall from 0 to 300 K."}, "notes": ["Each shift, and each change of the cell, is from the static crystal, whose atoms are at rest. A band edge's shift is positive upward in energy. The edges' wave vectors are the ground state's, and a real or warm crystal may order its valleys otherwise. Excitons, spin–orbit coupling and the phonons' anharmonicity are left out.", "The thermal expansion is by the quasi-harmonic approximation to first order, in the learned potential PET-OMAD, on a structure that the potential relaxed and DFT didn't. Its strains are put on the cell that is given, and DFT gives their effect on the gap.", "Such potentials' expansions are typically 10 to 20% off measurement, and sometimes far more, and they often err on which axis expands more.", "The phonons were calculated in one supercell, of 120 atoms and with one wave vector for its electrons, and interpolated to a mesh of 24×24×8, with a correction for longer polar waves.", "The interpolation has the atoms' dipoles but not their quadrupoles, which overstates the piezoelectric coupling to sound, and can steepen the gap's fall by a few hundredths of a meV/K.", "Fröhlich's binding, αħω, is what the field of the polar phonons alone would give a carrier at its band edge, and is only for comparison. Its mass is the square of the mean of √m over directions and over the edge's bands, a polar phonon's energy from the edge.", "The gap at 300 K is the ground state's gap plus the shift, so it has that gap's error.", "The remaining notes are on the crystal's structure and ground state.", "The gap in r²SCAN is typically 20 to 30% too narrow, by our tests."], "caution": "The crystal's structure or ground state is in some doubt; see the notes after the results.", "values": {"slope_at_300_K_meV_per_K": -0.2, "zero_point_shift_meV": -195, "shift_at_300_K_meV": -221, "change_from_0_to_300_K_meV": -26, "band_gap_at_300_K_in_r²SCAN_eV": 1.89, "by_vibrations_at_a_fixed_lattice": {"slope_at_300_K_meV_per_K": -0.2, "zero_point_shift_meV": -194, "shift_at_300_K_meV": -221}, "by_thermal_expansion": {"slope_at_300_K_meV_per_K": 0.0, "zero_point_shift_meV": 0, "shift_at_300_K_meV": -1}, "valence_edge_at_a_fixed_lattice": {"at": "Γ", "slope_at_300_K_meV_per_K": 0.11, "zero_point_shift_meV": 112, "shift_at_300_K_meV": 127}, "conduction_edge_at_a_fixed_lattice": {"at": "L", "slope_at_300_K_meV_per_K": -0.09, "zero_point_shift_meV": -82, "shift_at_300_K_meV": -93}, "frohlich_coupling": {"hole": 0.61, "electron": 0.34}, "frohlich_binding_meV": {"hole": 74, "electron": 41}, "frohlich_mass_m_e": {"hole": 1.3, "electron": 0.4}, "mean_electronic_permittivity": 6.6, "mean_static_permittivity": 9.9, "mean_polar_phonon_meV": 121, "mean_phonon_meV": 75, "rms_displacement_along_one_axis_pm": {"C": {"0 K": 4.7, "300 K": 5.4}, "Si": {"0 K": 3.9, "300 K": 4.9}}, "volume_change_in_a_learned_potential_percent": {"0 K": 0.84, "300 K": 0.92}, "axes_change_at_300_K_in_a_learned_potential_percent": {"a": 0.29, "c": 0.34}}, "measured": ["Measured on SiC (6H, P63mc): band gap 3.0 eV (300 K).", "Measured on SiC (6-layer polytype, P63mc): band gap 3.02 eV (an indirect gap, less the exciton's binding energy, at 4.2 K, by photoluminescence).", "Measured on SiC (4H, P63mc): band gap 3.26 eV (300 K).", "Measured on SiC (phase not stated): electronic permittivity 6.52 (300 K).", "Measured on SiC (3C, F-43m): electronic permittivity 6.38 (infrared transmission).", "Measured on SiC (phase not stated): electronic permittivity 6.7 (table mostly at 300 K).", "Measured on SiC (α, hexagonal, P63mc): static permittivity 10.2 (at 1 MHz).", "Measured on SiC (6H, P63mc): static permittivity 9.7 (298 K).", "Measured on SiC (α, P63mc): static permittivity 9.7 (298 K)."], "structure": {"cell": {"a": 3.078, "c": 12.593}, "sites": [["Si", "1a", 0, 0, 0], ["Si", "1a", 0, 0, 0.4005], ["Si", "1b", "1/3", "2/3", 0.2001], ["Si", "1b", "1/3", "2/3", 0.6005], ["Si", "1c", "2/3", "1/3", 0.8003], ["C", "1a", 0, 0, 0.15], ["C", "1a", 0, 0, 0.5509], ["C", "1b", "1/3", "2/3", 0.3505], ["C", "1b", "1/3", "2/3", 0.7505], ["C", "1c", "2/3", "1/3", 0.9503]], "relaxed_in": "r²SCAN", "starting_structure": "a calculated one from the Materials Project"}, "ground_state": {"method": "r²SCAN", "program": "our DFT code", "energy_above_hull_meV_per_atom": 0, "band_gap_eV": 2.11, "magnetic_order": "none"}, "notes_on_the_results": {"notes": ["A second learned potential, PET-MAD, gives its own expansion, likewise of a structure that it relaxed, which moves the gap by +1 meV at 0 K and +1 meV at 300 K, with a slope of +0.001 meV/K.", "Halving that mesh moves the shifts at 0 and 300 K by 8 and 6 meV, and the slope by 0.02 meV/K.", "In VASP's runs for the vibrations, the gap between the wave vectors of the ground state's edges is 2.12 eV before any shift.", "The remaining notes are on the crystal's structure and ground state.", "Another structure of this formula is level with the crystal within the error of its estimate. The estimate rests on a stored DFT result in VASP's r²SCAN, shifted by a fit to the scale of our DFT code's r²SCAN. Only the shift depends on a structure that a learned potential relaxed."]}, "run_times": {"this_property": ["Our DFT code, r²SCAN single point, 8 runs (10 atoms): from 6 s (144 k-points) to 10 s (432 k-points) on 4 vCPUs (AMD EPYC), summing to 64 s.", "Our DFT code, r²SCAN DFPT permittivity and Born charges with their ground state (10 atoms, 144 k-points, further k-points of its own for the field's response): 10 s on 16 vCPUs (AMD EPYC).", "The learned potential PET-OMAD, relaxation, and quasi-harmonic phonons in supercells (10-atom unit cell): 2.5 min on 4 vCPUs (AMD EPYC).", "Our DFT code, r²SCAN single point with band energies, 7 runs (10 atoms, 144 k-points, bands at 51 k-points): 7 to 9 s each on 4 vCPUs (AMD EPYC), summing to 57 s.", "The learned potential PET-MAD, relaxation, and quasi-harmonic phonons in supercells (10-atom unit cell): 2.6 min on 4 vCPUs (Intel Xeon)."]}}